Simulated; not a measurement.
{"formula": "LaGa", "space_group": "Cmcm", "property": "plasma frequency and Fermi velocity", "method": {"name": "r²SCAN", "program": "The DFT code and BoltzTraP2 26.3.1", "known_error": "In our tests on 28 metals, its plasma frequencies missed the measured ones by 13% in the median and were mostly too high, most of all in the magnets Fe and FeSn, at 1.7 and 2.6 times the measured."}, "notes": ["BoltzTraP2 interpolated the bands from 760 irreducible k-points. The sums over the Fermi surface are at 300 K, without spin–orbit coupling. The plasma frequency is Drude's, unscreened. All electrons are taken to have one mean free path λ, which isn't calculated. Correlations that make electrons heavier are left out.", "These are the figures of the magnetic order that is given, and can change much with that order."], "caution": "The crystal's structure or ground state is in some doubt; see the notes after the results.", "structure": {"cell": {"a": 4.599, "b": 11.482, "c": 4.249}, "sites": [["La", "4c", 0, 0.1389, 0.25], ["Ga", "4c", 0, 0.4328, 0.25]], "relaxed_in": "r²SCAN", "starting_structure": "a calculated one from the Materials Project"}, "values": {"plasma_frequency_eV": 2.32, "rms_fermi_velocity_1e5_m_per_s": 3.02, "resistivity_times_mean_free_path_1e-16_ohm_m2": 32.8, "lowest_plasma_frequency_eV": 2.17, "highest_plasma_frequency_eV": 2.54, "resistivity_times_mean_free_path_along_best_axis_1e-16_ohm_m2": 25.4, "resistivity_times_mean_free_path_along_worst_axis_1e-16_ohm_m2": 40.6, "spin_polarisation_of_current_percent": 16}, "ground_state": {"method": "r²SCAN", "program": "dft", "energy_above_hull_meV_per_atom": 0, "magnetic_order": "ferromagnetic", "kind_of_order_is_decided_in_this_method": false}, "notes_on_the_results": {"notes": ["The plasma frequency is 2.54 eV along c, 2.23 along a and 2.17 along b, with a root mean square of 2.32.", "The resistivity times λ is 25.4 × 10⁻¹⁶ Ω m² along c, 36.3 along a and 40.6 along b, with a harmonic mean of 32.8.", "The mean plasma frequency is 1.77 eV for the majority spin and 1.50 eV for the minority spin, which add in squares. In these sums the two spins have 0.47 and 0.17 states per eV and atom, with root-mean-square velocities of 2.68 and 3.81 × 10⁵ m/s. With one relaxation time, the current's spin polarisation is 16%, in favour of the majority spin.", "The remaining notes are on the crystal's structure and ground state.", "Learned potentials relaxed some other structures of this formula and put them higher, and DFT didn't calculate them, so one may still be lower.", "DFT often gives a metal weak moments that the real one lacks, so this one's may not be real."]}, "run_times": {"this_property": ["r²SCAN single point with band energies, 5 runs (4 atoms, 1,760 k-points, spin-polarised): from 20 s (bands at 126 k-points) to 38 s (bands at 320 k-points) on 16 vCPUs (AMD EPYC), summing to 2.1 min.", "BoltzTraP2, band interpolation and Boltzmann transport, 3 runs (4 atoms, 8 bands): from 7 s (126 irreducible k-points) to 10 s (760 irreducible k-points) on 4 vCPUs (Intel Xeon), summing to 25 s.", "Together these used 36 vCPU-minutes."]}}